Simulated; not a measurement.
{"formula": "Cs5Au4Br", "space_group": "Immm", "property": "relaxed structure and formation energy", "method": {"name": "r²SCAN", "program": "our DFT code", "known_error": "On alloys and other crystals with few anions or none in our tests, it missed measured formation enthalpies by 0.05 eV per atom and volumes by 1.5% on average. Its competing phases and elements may have used any of our builds. Put on one zero, their energies agreed within 0.13 meV per atom in nine of ten, but about one magnetic run in fifty ended in another state."}, "notes": ["A learned potential took the relaxation's first steps, and DFT finished it. No distortion of lower symmetry was looked for, except any that an order of spins or orbitals brings, so the crystal may be unstable against one.", "The values with spin–orbit coupling rest on a further run, with no atom moved. All the others leave it out. In our tests on six compounds, our DFT code and VASP differed by 0.01 eV per atom on average in the coupling's effect on the formation energy.", "The hull is built from a list of measured and predicted phases of these elements, in the same method. Most of those were relaxed by a learned potential and then loosely by DFT, which in a few left the potential's cell as it was.", "In our tests the cohesive energies of 22 transition metals missed by 0.4 eV per atom on average, and a compound carries its elements' errors in proportion.", "A label such as Cs1 counts that element's sites, in the structure's order.", "The formation energy is relative to bcc Cs, fcc Au and solid Br₂.", "Our list of phases has no other structure of this formula, so none was compared.", "In an intermetallic compound, boride, carbide or silicide of a transition metal, the gap in r²SCAN can be too wide as well as too narrow."], "structure": {"cell": {"a": 5.145, "b": 7.282, "c": 25.798}, "sites": [["Cs", "2a", 0, 0, 0], ["Cs", "4i", 0, 0, 0.2001], ["Cs", "4i", 0, 0, 0.4001], ["Au", "4j", 0.5, 0, 0.1003], ["Au", "4j", 0.5, 0, 0.2996], ["Br", "2d", 0.5, 0, 0.5]], "relaxed_in": "r²SCAN", "before_relaxation": {"source": "a calculated one from the Alexandria database", "space_group": "Immm", "cell": {"a": 5.234, "b": 7.389, "c": 26.135}, "sites": [["Cs", "2a", 0, 0, 0], ["Cs", "4i", 0, 0, 0.2005], ["Cs", "4i", 0, 0, 0.4013], ["Au", "4j", 0.5, 0, 0.0999], ["Au", "4j", 0.5, 0, 0.3004], ["Br", "2d", 0.5, 0, 0.5]]}}, "values": {"formation_energy_eV_per_atom": -0.645, "energy_above_hull_meV_per_atom": 53, "cohesive_energy_eV_per_atom": 2.49, "band_gap_eV": 2.65, "gap_is_direct": false, "least_direct_gap_eV": 2.67, "density_g_per_cm3": 5.27, "volume_Å3_per_atom": 48.32, "magnetic_order": "none", "formation_energy_with_spin_orbit_eV_per_atom": -0.594, "band_gap_with_spin_orbit_eV": 2.6, "least_direct_gap_with_spin_orbit_eV": 2.62, "dimensions_of_bonding": 3, "is_polar": false, "nearest_neighbours_Å": {"Cs–Au": 3.63, "Cs–Br": 3.64}, "neighbours": {"Cs1": "2 Br at 3.64 Å and 4 Au at 3.65 Å", "Cs2": "6 Au (2 at 3.63 and 4 at 3.64 Å) [octahedron]", "Cs3": "4 Au (2 at 3.64 and 2 at 3.65 Å) and 2 Br at 3.64 Å", "Au1": "6 Cs (4 at 3.64 and 2 at 3.65 Å) [octahedron]", "Au2": "6 Cs (2 at 3.63, 2 at 3.64 and 2 at 3.65 Å) [octahedron]", "Br": "6 Cs at 3.64 Å [BrCs₆ octahedron]"}, "lowest_mixture_of_other_formulas": [{"formula": "CsAu", "space_group": "Cmcm", "share_of_atoms": 0.8, "formation_energy_eV_per_atom": -0.366, "structure_is_from": "Alexandria"}, {"formula": "CsBr", "space_group": "Pm-3m", "share_of_atoms": 0.2, "formation_energy_eV_per_atom": -2.027, "structure_is_from": "the Materials Project"}], "energy_above_that_mixture_meV_per_atom": 53}, "notes_on_the_results": {"notes": ["The CsAu in the mixture lies 6 meV per atom below a measured form, which is in space group Pm-3m (COD 1517937).", "The relaxed crystal is itself among the listed phases, one from Alexandria.", "No moments survive from a start with parallel spins.", "The band gap is indirect, from the zone-boundary point k = (0.5, 0.5, 0.5) to a point near k = (0, 0.5, 0). The least direct gap lies at the zone-boundary point k = (0.5, 0.5, 0). Here k is in the reciprocal axes of the conventional cell."]}, "run_times": {"relaxation_and_ground_state": ["The learned potential PET-MAD, first guess at the structure, which DFT may not use (10 atoms): 10 s on 4 vCPUs (Intel Xeon).", "Our DFT code, r²SCAN single point, 2 runs (10 atoms): 5 s (15 k-points) and 8 s (25 k-points, spin-polarised) on 4 vCPUs (AMD EPYC 9R45).", "Our DFT code, r²SCAN relaxation (10 atoms, 25 k-points, 5 steps): 5 s on 16 vCPUs (AMD EPYC).", "Our DFT code, r²SCAN relaxation (10 atoms, 80 k-points, 2 steps): 28 s on 4 vCPUs (Intel Xeon Platinum 8375C).", "Our DFT code, r²SCAN single point with band energies, 3 runs (10 atoms, 25 k-points): from 9 s (bands at 22 k-points) to 20 s (bands at 37 k-points) on 4 vCPUs, summing to 45 s.", "Our DFT code, r²SCAN+SOC single point with band energies (10 atoms, 15 k-points, bands at 12 k-points): 35 s on 4 vCPUs (Intel Xeon 6975P-C).", "Together these used 10 vCPU-minutes."]}}